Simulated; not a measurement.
{"formula": "C6H12Li2O12S2", "space_group": "P-1", "property": "electronic permittivity and Born charges", "method": {"name": "HSE06 perturbation theory, with the ions held, on the structure from r²SCAN+rVV10", "program": "dft", "known_error": "In our tests of HSE06 on 19 crystals without moments, the electronic permittivity was typically 2% from the measured one, and at worst 35% too low, but no tested crystal was molecular or hydrogen-bonded."}, "notes": ["The indices and the reflectance, at normal incidence, hold well below the gap and above the vibrations, and the polarisability is by Clausius and Mossotti's relation. A single permittivity is a mean over directions, and the single index and the reflectance follow from the mean electronic permittivity. The principal indices are listed lowest first, and the birefringence is their spread.", "Tensors have x along a and y in the plane of a and b, and a Born tensor is that of the atom at its site's listed position, with a row for each direction of the field. An element's sites are numbered in the structure's order.", "The structure's stability wasn't tested in HSE06.", "The remaining notes are on the crystal's structure and ground state.", "The gap in r²SCAN+rVV10 is typically 20 to 30% too narrow, by our tests."], "structure": {"cell": {"a": 6.196, "b": 7.092, "c": 8.088, "alpha": 72.7, "beta": 69.34, "gamma": 66.55}, "sites": [["Li", "2i", 0.1975, 0.318, 0.0997], ["H", "2i", 0.0928, 0.0071, 0.3101], ["H", "2i", 0.1787, 0.0953, 0.4203], ["H", "2i", 0.2849, 0.6739, 0.8733], ["H", "2i", 0.3489, 0.6967, 0.0837], ["H", "2i", 0.3609, 0.9042, 0.9478], ["H", "2i", 0.4679, 0.2195, 0.3959], ["C", "2i", 0.3409, 0.3938, 0.6075], ["C", "2i", 0.3581, 0.5504, 0.6691], ["C", "2i", 0.4816, 0.3425, 0.4407], ["O", "2i", 0.1084, 0.5684, 0.2243], ["O", "2i", 0.1454, 0.1112, 0.6552], ["O", "2i", 0.2026, 0.0796, 0.2992], ["O", "2i", 0.1996, 0.1686, 0.9173], ["O", "2i", 0.2183, 0.5919, 0.8348], ["O", "2i", 0.4336, 0.751, 0.9633], ["S", "2i", 0.1301, 0.2664, 0.7476]], "relaxed_in": "r²SCAN+rVV10", "starting_structure": "a measured one from the Crystallography Open Database"}, "values": {"electronic_permittivity": 2.61, "refractive_index": 1.62, "principal_refractive_indices": [1.478, 1.652, 1.708], "birefringence": 0.23, "reflectance_below_the_gap": 0.055, "electronic_polarisability_Å3_per_formula_unit": 25.0, "electronic_permittivity_tensor": [[2.59, 0.28, -0.21], [0.28, 2.51, 0.09], [-0.21, 0.09, 2.74]], "born_charges_e": [{"site": "Li", "mean": 1.18, "tensor": [[1.11, -0.09, -0.12], [-0.04, 1.07, 0.11], [-0.04, 0.1, 1.36]]}, {"site": "H1", "mean": 0.56, "tensor": [[0.8, 0.23, 0.03], [0.28, 0.58, -0.03], [0.03, 0.03, 0.31]]}, {"site": "H2", "mean": 0.54, "tensor": [[0.46, 0.08, 0.29], [0.08, 0.52, 0.2], [0.18, 0.15, 0.63]]}, {"site": "H3", "mean": 0.74, "tensor": [[0.81, 0.29, 0.27], [0.46, 0.71, 0.29], [0.57, 0.45, 0.7]]}, {"site": "H4", "mean": 0.57, "tensor": [[0.72, 0.12, -0.25], [0.05, 0.31, -0.05], [-0.18, -0.2, 0.7]]}, {"site": "H5", "mean": 0.66, "tensor": [[0.37, -0.03, 0.01], [-0.11, 1.19, -0.22], [0.07, -0.4, 0.41]]}, {"site": "H6", "mean": 0.16, "tensor": [[0.16, -0.02, 0.01], [-0.06, 0.19, -0.01], [-0.01, -0.02, 0.13]]}, {"site": "C1", "mean": -0.33, "tensor": [[-0.39, 0.07, 0.31], [-0.16, -0.22, 0.29], [-0.03, -0.05, -0.37]]}, {"site": "C2", "mean": 0.61, "tensor": [[-0.09, -0.19, 0.02], [-0.39, 0.29, 0.88], [-0.35, 0.54, 1.62]]}, {"site": "C3", "mean": -0.12, "tensor": [[0, -0.17, -0.29], [0.29, -0.09, -0.43], [0.39, 0.24, -0.27]]}, {"site": "O1", "mean": -1.47, "tensor": [[-1.81, 0.55, 0.42], [0.25, -1.4, -0.07], [0.51, -0.22, -1.21]]}, {"site": "O2", "mean": -1.48, "tensor": [[-1.48, -0.78, -0.31], [-0.68, -1.76, -0.42], [-0.14, -0.38, -1.21]]}, {"site": "O3", "mean": -1.01, "tensor": [[-1.04, -0.12, -0.17], [-0.11, -1.09, -0.01], [-0.14, -0.04, -0.89]]}, {"site": "O4", "mean": -1.54, "tensor": [[-1.15, 0, -0.09], [0.12, -1.39, 0.5], [-0.37, 0.41, -2.07]]}, {"site": "O5", "mean": -1.28, "tensor": [[-0.76, -0.09, 0.05], [-0.1, -1.0, -0.77], [0.01, -0.87, -2.07]]}, {"site": "O6", "mean": -1.17, "tensor": [[-1.21, -0.12, 0.06], [-0.22, -1.17, 0], [-0.27, 0.2, -1.12]]}, {"site": "S", "mean": 3.36, "tensor": [[3.48, 0.27, -0.23], [0.33, 3.27, -0.25], [-0.23, 0.06, 3.34]]}]}, "ground_state": {"method": "r²SCAN+rVV10", "program": "dft", "energy_above_hull_meV_per_atom": 104, "magnetic_order": "none"}, "notes_on_the_results": {"notes": ["The remaining notes are on the crystal's structure and ground state.", "Its volume ends 6% smaller than in the measured structure from which it began. The calculation leaves out thermal and zero-point expansion."]}, "run_times": {"this_property": ["HSE06 single point (34 atoms, 12 k-points): 20 s on 16 vCPUs (Intel Xeon).", "HSE06 DFPT permittivity and Born charges with their ground state (34 atoms, 12 k-points, further k-points of its own for the field's response): 50 s on 16 vCPUs (AMD EPYC).", "Together these used 19 vCPU-minutes."]}}